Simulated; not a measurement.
{"molecule": "CoS2", "what": "How cobalt disulfide ionises, takes up an electron and breaks into ions, in the gas", "formula": "CoS2", "about": "Each species is calculated as one molecule in vacuum, in its lowest form found. Molecules are chosen to fill series, and some have never been made.", "series": ["The ions of MS2, in the gas", "Ions by the loss of S from MS2, in the gas"], "method": {"program": "PySCF 2.15.1, with density fitting. Our own code converges most of its orbitals, by direct minimisation, moves the atoms, and does some of its sums in a faster order.", "structures": "Relaxed in ωB97X-D3(BJ) and def2-TZVP (def2-SVP on C and H past 12 atoms), with core potentials beyond Kr, and with diffuse s and p functions for an anion. Differences of its forces gave the harmonic vibrations. Hirshfeld's charges and spins rest on spherical, spin-restricted Hartree–Fock atoms in their ground configurations, with fractional fillings.", "search": "A neutral's shapes, conformers and spins were searched with the learned potential OrbMol-v2, and then with DFT. Each ion was relaxed in its likely spins, first in def2-SVP, from the neutral's structure, from forms that the potential proposed and, with up to 8 atoms, from stretched and bent ones. It's the lowest form that any start reached, even if its bonds changed. Other isomers weren't searched for, and may lie lower.", "energies": "Differences of single points on those structures, with all electrons and scalar relativity (X2C), in x2c-TZVPPall with diffuse s, p and d functions (on H, x2c-TZVPall with a diffuse s). Each electronic state is the lowest found in ωB97X-D3(BJ), and the other methods start from it. Open shells are unrestricted, and so is a singlet where that was found to lower it. The main method is ωB97M-V, whose VV10 term is added after convergence, and B2GP-PLYP is a double hybrid. Each species has the spin that is lowest in ωB97M-V, unless all three other functionals put another lower. PBE0, and r²SCAN more so, tend to spread a hole or an extra electron too widely, which makes such ions too stable. An anion counts only if it holds its electron, in ωB97M-V and at its own structure, since the energy of one that doesn't depends on the basis.", "CCSD(T)": "On BHandHLYP's determinant of the same state, in x2c-QZVPPall with diffuse s to f functions (on H, x2c-TZVPPall with diffuse s and p). The empty orbitals are cut to the natural ones with fillings over about 10⁻⁴, and MP2 adds the rest. The valence is correlated, with the outer core of groups 1 to 12 and the filled d shell of groups 13 and 14. It isn't extrapolated to a complete basis.", "shared_terms": "Every method's value includes the same spin–orbit shift, from two-component X2C with Boettger's screening, in a split-valence basis, with 30% exact and 70% non-collinear Slater exchange, whose spin part is scaled where a transition metal's spin would otherwise change. In tests that scaling itself lowered a state by up to 0.14 eV (2% of an ionisation energy), and which states had it isn't recorded. The shift can also miss much of a degenerate level's lowering, which matters most in small radicals of heavy metals. Adiabatic values and thresholds are for 0 K, with the same unscaled zero-point energies. Vertical ones have none. An affinity is positive where the anion lies below the neutral."}, "checks_against_measurements": ["On 24 measured vertical ionisation energies of transition metals' compounds (d⁰ and d¹⁰ halides and oxides, metallocenes and two carbonyls), ωB97M-V is off by a mean of 0.22 eV (2.3%), which passes the limit of 5% that was set beforehand, as do its trends. It had no case like this one, so this counts as unchecked.", "On 23 measured adiabatic ionisation energies of transition metals' compounds (small oxides, carbonyls, Cp compounds and three monofluorides), ωB97M-V is off by a mean of 0.22 eV (2.9%), which passes the limit of 5% that was set beforehand, as do its trends. It had no case like this one, so this counts as unchecked.", "On 36 measured adiabatic electron affinities of transition metals' compounds (mostly oxides and carbonyls, with only two halides), ωB97M-V is off by a mean of 0.20 eV (9.8%), which passes the limit of 12% that was set beforehand, as do its trends. It had no case like this one, so this counts as unchecked.", "On 14 measured vertical detachment energies (two thirds of them of metal halides' closed-shell anions), ωB97M-V is off by a mean of 0.13 eV (2.7%), but that is too few to judge. It gave no value for 1 more. Its mean signed error is -2.0%, and its largest is 0.22 eV. Its differences between related molecules are 17% off, and 5 of the 5 that are clearly not zero have the right sign. The other methods' mean errors are PBE0-D3(BJ) 11.1% on 14, r²SCAN-D4 15.0% on 14, B2GP-PLYP-D3(BJ) 5.4% on 14, CCSD(T) 1.2% on 14.", "On 16 measured thresholds of dissociative ionisation (of halomethanes, three hydrides and three carbonyls), ωB97M-V is off by a mean of 0.25 eV (2.1%), which passes the limit of 3% that was set beforehand, as do its trends. It had no case like this one, so this counts as unchecked.", "Vertical affinities and the other thresholds have no check of their own."], "check_of_the_search": "120 of these molecules, of up to 25 atoms, were drawn at random and calculated again from other starts, with twice the search. Of 63 main-group ones, 59 kept their ionisation energies and adiabatic affinity within 0.05 eV (about 0.5% of an ionisation energy), and in 1 a value changed by over 0.2 eV or only one search found the ion. Of 57 with a transition metal, 54 kept their ionisation energies and adiabatic affinity within 0.05 eV (about 0.5% of an ionisation energy), and in none a value changed by over 0.2 eV or only one search found the ion.", "check_in_a_second_code": "Psi4 1.11 repeated ωB97M-V's single points for 56 small molecules drawn at random, from its own first guess and with no search for the electronic state. Of 99 adiabatic ionisation energies and affinities, 88 agree within 0.02 eV (about 0.2% of an ionisation energy, or 1% of an affinity), and 9 differ by over 0.1 eV. In 8 of those Psi4's total energies are the higher, as they would be if it stopped in a higher state. The median difference is 0.3 meV. ", "doubts": ["Some of these results are doubtful; see the notes after them."], "ionisation": {"vertical_ionisation_energy": {"eV": {"ωB97M-V": 9.22, "PBE0-D3(BJ)": 9.11, "r²SCAN-D4": 9.15, "B2GP-PLYP-D3(BJ)": 8.53, "CCSD(T)": 9.14}, "agreement": "They agree on its sign, and span 0.69 eV (7% of ωB97M-V's).", "of_which_eV": {"spin–orbit": 0.0}}, "adiabatic_ionisation_energy": {"the_ion_is": "rearranged", "eV": {"ωB97M-V": 6.86, "PBE0-D3(BJ)": 6.99, "r²SCAN-D4": 7.3, "B2GP-PLYP-D3(BJ)": 6.97, "CCSD(T)": 7.16}, "agreement": "They agree on its sign, and span 0.44 eV (6% of ωB97M-V's).", "of_which_eV": {"zero-point": 0.02, "spin–orbit": 0.0}}, "the_ion's_relaxation_from_the_neutral's_structure_in_ωB97M-V_eV": -2.38, "the_orbital_that_is_emptied_in_ωB97M-V": {"percent_on": {"S 3p": 97}, "rms_radius_Å": 2.4, "without_that_electron_it_is_a": "septet"}, "notes": ["CoS2⁺ has 1 new S–S contact at a bonding distance (1.98 Å).", "A spectrum is unlikely to show the adiabatic value, since that form is so unlike the neutral, and a barrier may lie between them.", "In the search's def2-SVP, the lowest form with the neutral's bonds is a triplet 2.3 eV higher, which may not be a minimum."]}, "attachment": {"vertical_electron_affinity": {"eV": {"ωB97M-V": 3.23, "PBE0-D3(BJ)": 3.36, "r²SCAN-D4": 3.56, "B2GP-PLYP-D3(BJ)": 3.8, "CCSD(T)": 3.56}, "agreement": "They agree on its sign, and span 0.57 eV (18% of ωB97M-V's).", "of_which_eV": {"spin–orbit": 0.0}}, "adiabatic_electron_affinity": {"eV": {"ωB97M-V": 3.33, "PBE0-D3(BJ)": 3.44, "r²SCAN-D4": 3.62, "B2GP-PLYP-D3(BJ)": 3.83, "CCSD(T)": 3.64}, "agreement": "They agree on its sign, and span 0.50 eV (15% of ωB97M-V's).", "of_which_eV": {"zero-point": -0.01, "spin–orbit": 0.0}}, "anion's_vertical_detachment_energy": {"eV": {"ωB97M-V": 3.42, "PBE0-D3(BJ)": 3.49, "r²SCAN-D4": 3.64, "B2GP-PLYP-D3(BJ)": 3.93, "CCSD(T)": 3.68}, "agreement": "They agree on its sign, and span 0.51 eV (15% of ωB97M-V's).", "of_which_eV": {"spin–orbit": 0.0}}, "the_ion's_relaxation_from_the_neutral's_structure_in_ωB97M-V_eV": -0.11, "the_extra_electron's_orbital_in_the_relaxed_anion_in_ωB97M-V": {"percent_on": {"S 3p": 95, "beyond the free atoms' filled and partly filled shells": 5}, "rms_radius_Å": 2.3, "without_that_electron_it_is_a": "sextet"}}, "breaking": {"a_threshold_is": "The least energy that an electron has to bring, for two parts at rest in their lowest forms. An ion can appear later than that, since no barrier or rate of breaking is calculated, and attachment happens only at the molecule's resonances, which aren't calculated either. A negative threshold means that the step gives out energy. To break a bond into neutrals or an ion pair, an electron usually has to excite the molecule first, which can take several eV more than the energy given. Only the breaks that are listed were calculated, and another, such as one within a ligand or the loss of H2 or HX, may need less.", "breaks": [{"parts": [{"species": "CoS", "name": "cobalt monosulfide", "spins": {"CoS": "quartet", "CoS⁺": "quintet", "CoS⁻": "quintet"}, "in_ωB97M-V_eV": {"adiabatic ionisation energy": 8.35, "adiabatic electron affinity": 1.63}}, {"species": "S", "name": "sulfur atom", "spins": {"S": "triplet", "S⁺": "quartet", "S⁻": "doublet"}, "in_ωB97M-V_eV": {"adiabatic ionisation energy": 10.38, "adiabatic electron affinity": 2.13}}], "thresholds": [{"bond dissociation energy at 0 K": "CoS2 → CoS + S", "eV": {"ωB97M-V": 2.56, "PBE0-D3(BJ)": 2.71, "r²SCAN-D4": 2.86, "B2GP-PLYP-D3(BJ)": 2.55, "CCSD(T)": 2.45}, "agreement": "They agree on its sign, and span 0.41 eV (16% of ωB97M-V's).", "of_which_eV": {"zero-point": -0.03, "spin–orbit": -0.01}}, {"dissociative ionisation": "e⁻ + CoS2 → CoS⁺ + S + 2 e⁻", "eV": {"ωB97M-V": 10.92, "PBE0-D3(BJ)": 11.01, "r²SCAN-D4": 11.21, "B2GP-PLYP-D3(BJ)": 10.39, "CCSD(T)": 10.84}, "agreement": "They agree on its sign, and span 0.82 eV (8% of ωB97M-V's).", "of_which_eV": {"zero-point": -0.03, "spin–orbit": -0.01}, "dissociation_energy_of_CoS2⁺_into_these_in_ωB97M-V_eV": 4.05}, {"dissociative ionisation": "e⁻ + CoS2 → CoS + S⁺ + 2 e⁻", "eV": {"ωB97M-V": 12.95, "PBE0-D3(BJ)": 13.11, "r²SCAN-D4": 13.23, "B2GP-PLYP-D3(BJ)": 12.81, "CCSD(T)": 12.7}, "agreement": "They agree on its sign, and span 0.53 eV (4% of ωB97M-V's).", "of_which_eV": {"zero-point": -0.03, "spin–orbit": 0.0}, "dissociation_energy_of_CoS2⁺_into_these_in_ωB97M-V_eV": 6.08}, {"dissociative attachment": "e⁻ + CoS2 → CoS⁻ + S", "eV": {"ωB97M-V": 0.93, "PBE0-D3(BJ)": 1.04, "r²SCAN-D4": 1.21, "B2GP-PLYP-D3(BJ)": 0.82, "CCSD(T)": 0.81}, "agreement": "They agree on its sign, and span 0.40 eV (43% of ωB97M-V's).", "of_which_eV": {"zero-point": -0.03, "spin–orbit": 0.0}, "dissociation_energy_of_CoS2⁻_into_these_in_ωB97M-V_eV": 4.27}, {"dissociative attachment": "e⁻ + CoS2 → CoS + S⁻", "eV": {"ωB97M-V": 0.44, "PBE0-D3(BJ)": 0.64, "r²SCAN-D4": 0.73, "B2GP-PLYP-D3(BJ)": 0.55, "CCSD(T)": 0.43}, "agreement": "They agree on its sign, and span 0.30 eV (68% of ωB97M-V's).", "of_which_eV": {"zero-point": -0.03, "spin–orbit": -0.03}, "dissociation_energy_of_CoS2⁻_into_these_in_ωB97M-V_eV": 3.77}, {"ion pair": "e⁻ + CoS2 → CoS⁺ + S⁻ + e⁻", "eV": {"ωB97M-V": 8.79, "PBE0-D3(BJ)": 8.94, "r²SCAN-D4": 9.08, "B2GP-PLYP-D3(BJ)": 8.39, "CCSD(T)": 8.81}, "agreement": "They agree on its sign, and span 0.69 eV (8% of ωB97M-V's).", "of_which_eV": {"zero-point": -0.03, "spin–orbit": -0.03}}]}], "notes": ["In ωB97M-V the lowest dissociative ionisation here is e⁻ + CoS2 → CoS⁺ + S + 2 e⁻, at 10.92 eV. It's the lowest in the other methods too.", "In ωB97M-V the lowest dissociative attachment here is e⁻ + CoS2 → CoS + S⁻, at 0.44 eV. It's the lowest in the other methods too."]}, "structures": [{"species": "CoS2", "spin": "sextet", "⟨S²⟩_in_ωB97M-V": 8.77, "spins_relaxed": ["doublet", "quartet", "sextet"], "electronic_energies_of_other_low_spins_over_this_one_eV": {"doublet": {"ωB97M-V": -0.06, "PBE0-D3(BJ)": 0.13, "r²SCAN-D4": 0.17, "B2GP-PLYP-D3(BJ)": 0.02, "note": "This is a mixture of spins (⟨S²⟩ is 2.42 in ωB97M-V), so the pure doublet's gap may differ much."}, "quartet": {"ωB97M-V": 0.03, "PBE0-D3(BJ)": 0.03, "r²SCAN-D4": -0.08, "B2GP-PLYP-D3(BJ)": 0.06, "note": "This is a mixture of spins (⟨S²⟩ is 4.72 in ωB97M-V), so the pure quartet's gap may differ much."}}, "starts_relaxed": {"by the learned potential": 24, "by DFT": 14}, "in_ωB97X-D3(BJ)": {"parts": [{"part": "Co", "count": 1, "Hirshfeld_charge_e": 0.37, "Hirshfeld_spin": 2.83}, {"part": "S", "count": 2, "distances_Å": {"Co–S": 2.133}, "Hirshfeld_charge_e": -0.19, "Hirshfeld_spin": 1.08}], "angles_degrees": {"S–Co–S": [180]}, "zero_point_energy_eV": 0.06, "harmonic_wavenumbers_cm⁻¹": "82 121 350 422", "atoms_Å": "Co 0.000 0.000 0.000; S -0.985 1.197 1.464; S 0.985 -1.195 -1.467"}}, {"species": "CoS2⁺", "spin": "quintet", "⟨S²⟩_in_ωB97M-V": 6.02, "spins_relaxed": ["singlet", "triplet", "quintet", "septet"], "electronic_energies_of_other_low_spins_over_this_one_eV": {"triplet": {"ωB97M-V": 0.11, "PBE0-D3(BJ)": 0.08, "r²SCAN-D4": 0.13, "B2GP-PLYP-D3(BJ)": 0.12, "note": "This is a mixture of spins (⟨S²⟩ is 2.92 in ωB97M-V), so the pure triplet's gap may differ much."}}, "starts_relaxed": {"by the learned potential": 52, "by DFT": 15}, "in_ωB97X-D3(BJ)": {"parts": [{"part": "Co", "count": 1, "Hirshfeld_charge_e": 0.68, "Hirshfeld_spin": 2.45}, {"part": "S", "count": 2, "distances_Å": {"Co–S": 2.225}, "Hirshfeld_charge_e": 0.16, "Hirshfeld_spin": 0.78}], "angles_degrees": {"S–Co–S": [53]}, "zero_point_energy_eV": 0.078, "harmonic_wavenumbers_cm⁻¹": "293 314 654", "atoms_Å": "Co 0.000 0.000 0.000; S 1.417 1.345 1.064; S 2.189 0.196 -0.345"}}, {"species": "CoS2⁻", "spin": "quintet", "⟨S²⟩_in_ωB97M-V": 6.03, "spins_relaxed": ["singlet", "triplet", "quintet", "septet"], "electronic_energies_of_other_low_spins_over_this_one_eV": {"triplet": {"ωB97M-V": -0.01, "PBE0-D3(BJ)": 0.22, "r²SCAN-D4": 0.3, "B2GP-PLYP-D3(BJ)": 0.58, "note": "This is a mixture of spins (⟨S²⟩ is 2.82 in ωB97M-V), so the pure triplet's gap may differ much."}}, "starts_relaxed": {"by the learned potential": 52, "by DFT": 18}, "in_ωB97X-D3(BJ)": {"parts": [{"part": "Co", "count": 1, "Hirshfeld_charge_e": 0.15, "Hirshfeld_spin": 2.77}, {"part": "S", "count": 2, "distances_Å": {"Co–S": 2.06}, "Hirshfeld_charge_e": -0.58, "Hirshfeld_spin": 0.62}], "angles_degrees": {"S–Co–S": [180]}, "zero_point_energy_eV": 0.069, "harmonic_wavenumbers_cm⁻¹": "63 63 422 568", "atoms_Å": "Co 0.000 0.000 0.000; S -0.959 1.154 1.411; S 0.957 -1.159 -1.409"}}], "notes_on_the_results": {"doubts": ["The methods disagree on the spin of CoS2: the doublet is lower in ωB97M-V, by up to 0.06 eV. The relaxed CoS2 is taken as the sextet in every method.", "The methods disagree on the spin of CoS2: the quartet is lower in r²SCAN-D4, by up to 0.08 eV. The relaxed CoS2 is taken as the sextet in every method.", "The triplet of CoS2⁺ lies too close to its quintet to be sure of its spin.", "The triplet of CoS2⁻ lies too close to its quintet to be sure of its spin.", "The triplet of CoS⁻ lies too close to its quintet to be sure of its spin."]}, "run_times": ["search over shapes, conformers and spins, with the learned potential OrbMol-v2, 2 runs (2 to 3 atoms): 16 to 26 s each on 4 vCPUs (AMD EPYC).", "ωB97X-D3(BJ) relaxations of a neutral species, with its vibrations, and its single points in four functionals and with spin–orbit coupling, and its ions at that structure, its Hartree–Fock orbitals and its dipole in small fields, in PySCF, 3 runs (1 to 3 atoms): 23 to 587 s each on 4 vCPUs (AMD EPYC).", "CCSD(T) in a quadruple-zeta basis, in PySCF, 9 runs (2 to 3 atoms): 54 to 337 s each on 8 vCPUs (AMD EPYC, Intel Xeon).", "search over the ions' shapes, conformers and spins, with the learned potential OrbMol-v2 (3 atoms): 39 s on 4 vCPUs (AMD EPYC).", "ωB97X-D3(BJ) relaxations of a cation, with its vibrations, and its single points in four functionals and with spin–orbit coupling, in PySCF, 3 runs (1 to 3 atoms): 10 to 562 s each on 4 vCPUs (AMD EPYC).", "ωB97X-D3(BJ) relaxations of an anion, with its vibrations, and its single points in four functionals and with spin–orbit coupling, in PySCF, 3 runs (1 to 3 atoms): 16 to 619 s each on 4 vCPUs (AMD EPYC, Intel Xeon).", "CCSD(T) in a quadruple-zeta basis, in PySCF, 3 runs (1 atoms): 6 to 7 s each on 4 vCPUs (AMD EPYC)."]}